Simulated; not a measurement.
{"formula": "OsSbTe", "space_group": "P2_1/c", "property": "Seebeck coefficient against doping and temperature", "of": {"carriers": "holes"}, "method": {"name": "Boltzmann equation at a constant relaxation time, on HSE06's bands with spin–orbit coupling, as our own script fitted them to its levels and r²SCAN's", "program": "The DFT code and BoltzTraP2 26.3.1", "known_error": "In our tests on 16 doped crystals with gaps under 1 eV in r²SCAN, it missed 66 measured coefficients by 20 μV/K in the median, and nine in ten by under 70."}, "notes": ["BoltzTraP2 interpolated the bands from 322 k-points that symmetry leaves distinct, and misses further points near the edges by about 1 meV.", "Each mass is that of one parabolic band with as many holes and the same conductivity or Seebeck coefficient.", "The values without an axis are for grains of all orientations side by side. In so low a symmetry the axes are the conductivity's principal ones, which are found anew at each doping and temperature.", "While one sign of carrier conducts, the coefficient depends on how the relaxation time changes with energy, and not on its length. The second set of values has scattering in proportion to the density of states, which in doped crystals missed measurements by more, nearly always falling short, and sometimes had the wrong sign.", "Doping only moves the Fermi level in the static crystal's bands, which is crude at 10²¹ per cm³. Phonon drag and polarons are left out, and whether the crystal can be so doped or so heated isn't calculated."], "caution": "Some of these results are doubtful; see the notes after them.", "values": {"net_doping_per_cm3": [1e+18, 1e+19, 1e+20, 1e+21], "seebeck_coefficient_microvolt_per_K": {"300 K": [582, 385, 203, 89], "600 K": [702, 504, 310, 141], "900 K": [745, 557, 361, 172]}, "seebeck_coefficient_with_scattering_by_density_of_states_microvolt_per_K": {"300 K": [502, 307, 132, 21], "600 K": [611, 413, 221, 67], "900 K": [662, 478, 282, 106]}, "seebeck_coefficient_by_axis_microvolt_per_K": {"best conducting": {"300 K": [573, 377, 193, 101], "600 K": [684, 486, 292, 156], "900 K": [765, 574, 377, 186]}, "second": {"300 K": [595, 399, 218, 77], "600 K": [722, 524, 330, 124], "900 K": [722, 539, 342, 156]}, "third": {"300 K": [578, 382, 200, 88], "600 K": [700, 502, 309, 141], "900 K": [745, 557, 360, 171]}}, "conductivity_over_relaxation_time_1e18_per_ohm_m_s": {"300 K": [0.025, 0.25, 2.4, 20], "600 K": [0.02, 0.2, 2.0, 17], "900 K": [0.016, 0.16, 1.6, 14]}, "conductivity_over_relaxation_time_by_axis_1e18_per_ohm_m_s": {"best conducting": {"300 K": [0.032, 0.32, 3.0, 23], "600 K": [0.023, 0.23, 2.3, 21], "900 K": [0.019, 0.19, 1.9, 18]}, "second": {"300 K": [0.024, 0.23, 2.3, 22], "600 K": [0.022, 0.22, 2.2, 18], "900 K": [0.017, 0.17, 1.7, 14]}, "third": {"300 K": [0.019, 0.19, 1.8, 14], "600 K": [0.015, 0.15, 1.5, 13], "900 K": [0.012, 0.12, 1.2, 11]}}, "undoped_seebeck_coefficient_microvolt_per_K": {"900 K": 125}, "undoped_seebeck_coefficient_with_scattering_by_density_of_states_microvolt_per_K": {"900 K": -41}, "undoped_seebeck_coefficient_by_axis_microvolt_per_K": {"best conducting": {"900 K": -58}, "second": {"900 K": 331}, "third": {"900 K": 157}}, "undoped_conductivity_over_relaxation_time_1e18_per_ohm_m_s": {"900 K": 0.0024}, "undoped_conductivity_over_relaxation_time_by_axis_1e18_per_ohm_m_s": {"best conducting": {"900 K": 0.003}, "second": {"900 K": 0.0024}, "third": {"900 K": 0.0018}}, "undoped_carriers_of_each_sign_per_cm3": {"900 K": 8.3e+16}, "fermi_level_below_the_valence_band_top_eV": {"300 K": [-0.11, -0.05, 0.02, 0.14], "600 K": [-0.28, -0.16, -0.04, 0.11], "900 K": [-0.49, -0.31, -0.13, 0.07]}, "conductivity_mass_in_electron_masses": {"300 K": [1.1, 1.1, 1.2, 1.4], "600 K": [1.4, 1.4, 1.4, 1.7], "900 K": [1.7, 1.7, 1.8, 2.0]}, "seebeck_mass_in_electron_masses": {"300 K": [2.0, 2.0, 2.1, 3.1], "600 K": [2.5, 2.5, 2.6, 2.8], "900 K": [2.5, 2.5, 2.5, 2.5]}, "highest_power_factor_over_relaxation_time_1e10_W_per_m_K2_s": {"300 K": 15, "600 K": 34, "900 K": 42}, "doping_at_that_power_factor_per_cm3": {"300 K": 1e+21, "600 K": 9e+20, "900 K": 9e+20}, "seebeck_coefficient_at_that_power_factor_microvolt_per_K": {"300 K": 89, "600 K": 151, "900 K": 178}, "with_a_coefficient_of_at_least_100_microvolt_per_K": {"highest_power_factor_over_relaxation_time_1e10_W_per_m_K2_s": {"300 K": 15}, "doping_at_that_power_factor_per_cm3": {"300 K": 7e+20}, "seebeck_coefficient_at_that_power_factor_microvolt_per_K": {"300 K": 101}}, "gap_of_these_bands_eV": 1.34}, "structure": {"cell": {"a": 6.663, "b": 6.564, "c": 6.734, "beta": 113.63}, "sites": [["Os", "4e", 0.2238, 0.0009, 0.2051], ["Sb", "4e", 0.3598, 0.1391, 0.6154], ["Te", "4e", 0.1534, 0.6345, 0.318]], "relaxed_in": "r²SCAN", "starting_structure": "a calculated one from the Materials Project"}, "ground_state": {"method": "r²SCAN", "program": "dft", "energy_above_hull_meV_per_atom": 0, "magnetic_order": "none"}, "notes_on_the_results": {"notes": ["The bands are r²SCAN's, corrected by a fit to HSE06's own levels at 39 k-points. Near the edges the fit misses a point that is left out of it by about 6 meV, on average.", "The bands have a gap of 1.34 eV, against a gap of 0.92 eV in r²SCAN with spin–orbit coupling.", "Within 0.3 eV of their top, the valence bands have maxima at a point near k = (0.53, 0, −0.23) (2 valleys), at the zone-boundary point k = (0, 0.5, 0.5) (one valley, 0.06 eV lower), at the zone-boundary point k = (0.5, 0, 0) (one valley, 0.13 eV lower), at the zone-boundary point k = (0, 0.5, 0.5) (one valley, 0.18 eV lower) and further off at other points. Here k is in the reciprocal axes of the conventional cell. Valleys with a barrier of under 15 meV between them count as one.", "The undoped crystal's own electrons and holes change the coefficient by 10 μV/K or more up to 10¹⁸ per cm³ at 900 K, and the second set's often at heavier doping and lower temperature too. Those values hang on the gap, and on giving electrons and holes the same relaxation time.", "The undoped values hang on the gap, and the coefficient above all on the assumption that electrons and holes have the same relaxation time. At 900 K the two sets disagree even in its sign, so the bands alone don't settle it. At 900 K they hold only for a perfect crystal, since a real one's defects can outnumber so few carriers. At 300 and 600 K the gap is too wide for the sums to give them.", "The highest power factor is sought among the dopings of 10¹⁷ to 10²¹ per cm³ that give the coefficient the carriers' own sign, and leave the Fermi level within 0.5 eV of the gap. At 300 K it is still rising at one of those limits. At 300 K its coefficient is under 100 μV/K in size, so the carriers' own conduction of heat would leave a poor thermoelectric.", "The remaining notes are on the crystal's structure and ground state.", "Without spin–orbit coupling, a narrow gap in r²SCAN of a compound of Sb, Te, Hg or Tl can be too wide as well as too narrow."]}, "run_times": {"this_property": ["r²SCAN+SOC single point with band energies, 9 runs (12 atoms, 72 k-points): from 10 s (bands at 16 k-points) to 69 s (bands at 65 k-points) on 16 vCPUs, summing to 4.7 min.", "Gaussian-process model of a hybrid's correction to the bands, 3 runs: 1 to 2 s each on 4 vCPUs (Intel Xeon), summing to 5 s.", "HSE06+SOC single point with band energies, 4 runs (12 atoms, 20 k-points, light settings): from 1.9 min (bands at 6 k-points) to 2.8 min (bands at 9 k-points) on 32 vCPUs (Intel Xeon), summing to 9.2 min.", "BoltzTraP2, band interpolation and Boltzmann transport (12 atoms, 12 bands, 322 irreducible k-points): 4 s on 4 vCPUs (Intel Xeon).", "BoltzTraP2, band interpolation and search for valleys (12 atoms, 12 bands, 322 irreducible k-points): 2 s on 4 vCPUs (Intel Xeon).", "Together these used 6.1 vCPU-hours."]}}